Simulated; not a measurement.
{"formula": "SrRuO3", "space_group": "Cmmm", "property": "plasma frequency and Fermi velocity", "method": {"name": "r²SCAN", "program": "The DFT code and BoltzTraP2 26.3.1", "known_error": "In our tests on 28 metals, its plasma frequencies missed the measured ones by 13% in the median and were mostly too high, most of all in the magnets Fe and FeSn, at 1.7 and 2.6 times the measured."}, "notes": ["BoltzTraP2 interpolated the bands from 392 irreducible k-points. The sums over the Fermi surface are at 300 K, without spin–orbit coupling. The plasma frequency is Drude's, unscreened. All electrons are taken to have one mean free path λ, which isn't calculated. Correlations that make electrons heavier are left out.", "These are the figures of the magnetic order that is given, and can change much with that order.", "The remaining notes are on the crystal's structure and ground state.", "Without a U, r²SCAN can turn an insulating oxide or halide with moments into a metal.", "r²SCAN can give a metal moments that are too large, or that the real one lacks, and can choose the wrong order."], "caution": "Some of these results are doubtful; see the notes after them.", "values": {"plasma_frequency_eV": 2.54, "rms_fermi_velocity_1e5_m_per_s": 3.33, "resistivity_times_mean_free_path_1e-16_ohm_m2": 27.1, "lowest_plasma_frequency_eV": 0.85, "highest_plasma_frequency_eV": 4.22, "resistivity_times_mean_free_path_along_best_axis_1e-16_ohm_m2": 10.3, "resistivity_times_mean_free_path_along_worst_axis_1e-16_ohm_m2": 156}, "measured": ["Measured on SrRuO3 (Pnma): plasma energy 3.41 eV (film, Drude-Lorentz fit to ellipsometry)."], "structure": {"cell": {"a": 5.561, "b": 11.157, "c": 3.88}, "sites": [["Sr", "4i", 0, 0.1479, 0], ["Ru", "4j", 0, 0.3881, 0.5], ["O", "4f", 0.25, 0.25, 0.5], ["O", "4h", 0.2266, 0, 0.5], ["O", "4i", 0, 0.3728, 0]], "relaxed_in": "r²SCAN", "starting_structure": "a calculated one from the Alexandria database"}, "ground_state": {"method": "r²SCAN", "program": "dft", "energy_above_hull_meV_per_atom": 96, "magnetic_order": "antiferromagnetic"}, "notes_on_the_results": {"notes": ["The plasma frequency is 4.22 eV along c, 0.90 along a and 0.85 along b, with a root mean square of 2.54. On their own k-mesh, these sums have 0.27 states per eV and atom at the Fermi level.", "The resistivity times λ is 10.3 × 10⁻¹⁶ Ω m² along c, 138 along a and 156 along b, with a harmonic mean of 27.1.", "Its free electrons move almost only along one direction. Such a metal often opens a gap by a Peierls distortion, which needs a larger cell or less symmetry than the relaxation allows.", "The remaining notes are on the crystal's structure and ground state.", "The crystal lies 96 meV per atom above another structure of this formula, one from the Materials Project in space group Pnma.", "The ground state leaves out spin–orbit coupling, which is strong on Ru, and can change or remove the moments, and with them the order and any gap."]}, "run_times": {"this_property": ["r²SCAN single point with band energies, 5 runs (20 atoms, 378 k-points, spin-polarised): from 25 s (bands at 64 k-points) to 52 s (bands at 320 k-points) on 16 vCPUs (AMD EPYC), summing to 3.3 min.", "BoltzTraP2, band interpolation and Boltzmann transport, 3 runs (20 atoms, 20 bands): from 5 s (64 irreducible k-points) to 7 s (392 irreducible k-points) on 4 vCPUs (AMD EPYC), summing to 17 s.", "Together these used 54 vCPU-minutes."]}}